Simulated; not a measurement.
{"formula": "C15H13ClN2OS", "space_group": "P-1", "property": "relaxed structure and formation energy", "method": {"name": "r²SCAN+rVV10", "program": "dft", "known_error": "On molecular and organic crystals with hydrogen in our tests, none with a Hubbard U, it put 14 formation energies 0.1 eV per atom below their measured enthalpies, and made volumes 5% too small, on average. Its competing phases and elements may have used any of our builds. Put on one zero, their energies agreed within 0.13 meV per atom in nine of ten, but about one magnetic run in fifty ended in another state."}, "notes": ["The hull is built from a list of measured and predicted phases of these elements, in the same method. Most of those were relaxed by a learned potential and then loosely by DFT, which in a few left the potential's cell as it was.", "The formation energy leaves out zero-point energy, which matters with so much hydrogen, and in our tests those of compounds rich in N–H bonds lay 0.06 to 0.19 eV per atom below their measured enthalpies.", "The cohesive energy is relative to free atoms, and not to free molecules.", "An organic compound can lie far above the hull and still keep, since its bonds change only over high barriers.", "The groups are judged by their atoms' distances, and leave out bonds to metals.", "A label such as C1 counts that element's sites, in the structure's order.", "The formation energy is relative to graphite, H₂ molecules, O₂ molecules, N₂ molecules, orthorhombic S₈ and Cl₂ molecules.", "Our list of phases has no other structure of this formula, so none was compared.", "In a crystal of molecules, the gap in r²SCAN+rVV10 was typically 35 to 45% narrower than by G₀W₀ in our tests."], "values": {"formation_energy_eV_per_atom": -0.065, "energy_above_hull_meV_per_atom": 254, "cohesive_energy_eV_per_atom": 5.0, "band_gap_eV": 2.84, "gap_is_direct": false, "least_direct_gap_eV": 2.89, "density_g_per_cm3": 1.48, "volume_Å3_per_atom": 10.36, "magnetic_order": "none", "covalent_groups_of_non_metals_per_formula_unit": {"C15H13ClN2OS": 1}, "dimensions_of_bonding": 0, "is_polar": false, "nearest_neighbours_Å": {"H–N": 1.03, "C–H": 1.08, "C–N": 1.28, "C–O": 1.33, "C–C": 1.38, "C–S": 1.69, "C–Cl": 1.74}, "neighbours": {"C1, C3, C5, C7, C8, C10, C12, C13 and C15": "1 H at 1.08 to 1.09 Å and 2 C at 1.38 to 1.40 Å (C–C–C 119 to 120°)", "C2": "3 H (1 at 1.08 and 2 at 1.09 Å) and 1 O at 1.44 Å", "C4": "2 C at 1.39 Å (121° apart) and 1 Cl at 1.74 Å", "C6": "2 C at 1.39 and 1.40 Å and 1 N at 1.42 Å", "C9": "1 N at 1.28 Å, 1 O at 1.33 Å and 1 C at 1.47 Å", "C11": "2 N at 1.35 Å (116° apart) and 1 S at 1.69 Å", "C14": "3 C (2 at 1.40 and 1 at 1.47 Å)", "H1, H2, H3, H4, H5, H6, H7, H8, H9, H10, H12 and H13": "1 C at 1.08 to 1.09 Å", "H11": "1 N at 1.03 Å, facing 1 S at 2.33 Å (N–H···S 166°)", "O": "2 C at 1.33 and 1.44 Å (117° apart)", "N1": "2 C at 1.28 and 1.35 Å (131° apart)", "N2": "1 H at 1.03 Å and 2 C at 1.35 and 1.42 Å (C–N–C 126°)", "S": "1 C at 1.69 Å", "Cl": "1 C at 1.74 Å"}, "lowest_mixture_of_other_formulas": [{"formula": "C", "share_of_atoms": 0.432}, {"formula": "NH4Cl", "space_group": "P-43m", "share_of_atoms": 0.182, "formation_energy_eV_per_atom": -0.706, "structure_is_from": "the Materials Project"}, {"formula": "(NH4)2S", "space_group": "Fm-3m", "share_of_atoms": 0.125, "formation_energy_eV_per_atom": -0.377, "structure_is_from": "OQMD"}, {"formula": "CH4", "space_group": "I-43m", "share_of_atoms": 0.114, "formation_energy_eV_per_atom": -0.258, "structure_is_from": "the Materials Project"}, {"formula": "H2O", "space_group": "R-3", "share_of_atoms": 0.091, "formation_energy_eV_per_atom": -1.067, "structure_is_from": "the Materials Project"}, {"formula": "(NH4)2S5", "space_group": "P2_1/c", "share_of_atoms": 0.057, "formation_energy_eV_per_atom": -0.3, "structure_is_from": "the Materials Project"}], "energy_above_that_mixture_meV_per_atom": 254}, "structure": {"cell": {"a": 7.401, "b": 8.115, "c": 11.92, "alpha": 75.43, "beta": 82.51, "gamma": 82.87}, "sites": [["C", "2i", 0.0129, 0.0435, 0.1267], ["C", "2i", 0.0388, 0.6483, 0.3711], ["C", "2i", 0.0686, 0.6113, 0.8748], ["C", "2i", 0.1065, 0.3089, 0.1408], ["C", "2i", 0.1491, 0.1376, 0.1398], ["C", "2i", 0.1657, 0.88, 0.8844], ["C", "2i", 0.2048, 0.7067, 0.8878], ["C", "2i", 0.2269, 0.8291, 0.573], ["C", "2i", 0.2707, 0.241, 0.6362], ["C", "2i", 0.2618, 0.9433, 0.4655], ["C", "2i", 0.3412, 0.1315, 0.8327], ["C", "2i", 0.3546, 0.6915, 0.6102], ["C", "2i", 0.4232, 0.92, 0.3952], ["C", "2i", 0.447, 0.2162, 0.5665], ["C", "2i", 0.482, 0.3294, 0.4582], ["H", "2i", 0.0329, 0.551, 0.3236], ["H", "2i", 0.0459, 0.9108, 0.1243], ["H", "2i", 0.0842, 0.7642, 0.3111], ["H", "2i", 0.1001, 0.4769, 0.8757], ["H", "2i", 0.1291, 0.6023, 0.4394], ["H", "2i", 0.1022, 0.8482, 0.629], ["H", "2i", 0.1655, 0.0535, 0.4374], ["H", "2i", 0.2876, 0.0778, 0.1475], ["H", "2i", 0.3296, 0.6013, 0.6933], ["H", "2i", 0.3426, 0.6463, 0.8986], ["H", "2i", 0.3857, 0.9211, 0.965], ["H", "2i", 0.3815, 0.4343, 0.4275], ["H", "2i", 0.4517, 0.0123, 0.3135], ["O", "2i", 0.1381, 0.316, 0.5694], ["N", "2i", 0.232, 0.1988, 0.7465], ["N", "2i", 0.3072, 0.9744, 0.8973], ["S", "2i", 0.5033, 0.7571, 0.1342], ["Cl", "2i", 0.2773, 0.4243, 0.1606]], "relaxed_in": "r²SCAN+rVV10", "before_relaxation": {"source": "a measured one from the Crystallography Open Database", "space_group": "P-1", "cell": {"a": 7.381, "b": 8.442, "c": 12.42, "alpha": 73.24, "beta": 81.92, "gamma": 83.47}, "sites": [["C", "2i", 0.0085, 0.0495, 0.125], ["C", "2i", 0.0356, 0.6397, 0.3612], ["C", "2i", 0.0839, 0.6242, 0.873], ["C", "2i", 0.0927, 0.3057, 0.1396], ["C", "2i", 0.14, 0.1445, 0.1376], ["C", "2i", 0.172, 0.8833, 0.8839], ["C", "2i", 0.2164, 0.7205, 0.8846], ["C", "2i", 0.237, 0.8403, 0.557], ["C", "2i", 0.2705, 0.2424, 0.6465], ["C", "2i", 0.2765, 0.951, 0.452], ["C", "2i", 0.3453, 0.133, 0.8355], ["C", "2i", 0.3538, 0.7048, 0.5946], ["C", "2i", 0.4361, 0.925, 0.3838], ["C", "2i", 0.4441, 0.212, 0.5776], ["C", "2i", 0.4854, 0.321, 0.4711], ["H", "2i", 0.0123, 0.5564, 0.323], ["H", "2i", 0.0399, 0.9389, 0.1243], ["H", "2i", 0.0863, 0.7415, 0.3098], ["H", "2i", 0.1126, 0.5147, 0.8739], ["H", "2i", 0.1127, 0.5933, 0.4171], ["H", "2i", 0.1293, 0.8595, 0.6045], ["H", "2i", 0.2109, 0.0487, 0.4236], ["H", "2i", 0.2647, 0.0995, 0.1448], ["H", "2i", 0.3249, 0.6226, 0.6697], ["H", "2i", 0.3334, 0.674, 0.8933], ["H", "2i", 0.37, 0.934, 0.9501], ["H", "2i", 0.4018, 0.4165, 0.4476], ["H", "2i", 0.4657, 0.0039, 0.3147], ["O", "2i", 0.14, 0.3215, 0.5812], ["N", "2i", 0.2328, 0.2034, 0.7529], ["N", "2i", 0.3107, 0.9793, 0.8972], ["S", "2i", 0.4982, 0.7611, 0.1348], ["Cl", "2i", 0.2603, 0.4228, 0.1572]]}}, "measured": ["Measured at an unlisted temperature: a = 7.381 Å, b = 8.442 Å, c = 12.420 Å, α = 73.24°, β = 81.92° and γ = 83.47° (Hajjem et al., Acta Crystallographica C, 1995; COD 2003509). The relaxed volume is 6.5% smaller. In the measured cell, the relaxed fractional coordinates put every atom but H within 0.21 Å of its measured place, and every H within 0.36 Å. A measured place of H is often rough, above all where it was found with X-rays, which hardly see H and put it too near the atom that it is bonded to."], "notes_on_the_results": {"notes": ["DFT reaches this structure both by itself and after a learned potential has taken the relaxation's first steps. No distortion of lower symmetry was looked for, except any that an order of spins or orbitals brings, so the crystal may be unstable against one.", "Its volume ends 7% smaller than in the measured structure from which it began. The calculation leaves out thermal and zero-point expansion.", "The strongest bonds, judged by their lengths, form separate C₁₅H₁₃ON₂SCl groups, and the shortest contact between those is H–H at 2.18 Å. Between atoms other than H it is C–O at 3.19 Å.", "No moments survive from a start with parallel spins.", "The band gap is indirect, from the zone-boundary point k = (0, 0, 0.5) to the zone-boundary point k = (0, 0.5, 0.5). The least direct gap lies at a point near k = (−0.02, 0.2, 0.5). Here k is in the reciprocal axes of the conventional cell."]}, "run_times": {"relaxation_and_ground_state": ["The learned potential PET-MAD, first guess at the structure, which DFT may not use (66 atoms): 58 s on 4 vCPUs (AMD EPYC).", "r²SCAN+rVV10 single point, 2 runs (66 atoms, 18 k-points, spin-polarised): 24 to 36 s each on 16 vCPUs (Intel Xeon).", "r²SCAN+rVV10 relaxation, 4 runs (66 atoms): from 8 s (18 k-points, 2 steps) to 72 s (18 k-points, 15 steps) on 16 vCPUs, summing to 2.4 min.", "r²SCAN+rVV10 single point with band energies, 3 runs (66 atoms, 18 k-points): from 27 s (bands at 59 k-points) to 64 s (bands at 96 k-points) on 16 vCPUs (Intel Xeon), summing to 2.0 min.", "Together these used 91 vCPU-minutes."]}}